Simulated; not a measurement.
{"formula": "RbSrHgCl5", "space_group": "C2/c", "property": "electric field gradients and quadrupole couplings", "method": {"name": "r²SCAN+rVV10", "program": "dft", "known_error": "These runs use's own PAW data, which differ from the ground state's."}, "notes": ["The gradients are for atoms at rest. Vzz is the tensor's principal value of largest size. A coupling is the size of eQVzz/h, for the isotope's tabulated quadrupole moment Q (Stone, IAEA, INDC(NDS)-0833, 2021). A site's number counts its element's sites in the structure's order.", "Spin–orbit coupling is left out, which can move the gradients at and beside Hg. In our tests it moved some heavy elements' by next to nothing, and Bi's in Bi₂Se₃ by over half.", "We haven't compared a gradient at Hg with measurement, so the known error doesn't cover it.", "The remaining notes are on the crystal's structure and ground state.", "The gap of a halide in r²SCAN+rVV10 is typically 25 to 35% too narrow, by our tests."], "caution": "Some of these results are doubtful; see the notes after them.", "structure": {"cell": {"a": 9.036, "b": 12.49, "c": 10.007, "beta": 111.28}, "sites": [["Rb", "4e", 0, 0.3502, 0.25], ["Sr", "4a", 0, 0, 0], ["Hg", "4e", 0, 0.6797, 0.25], ["Cl", "4e", 0, 0.0959, 0.25], ["Cl", "8f", 0.1248, 0.2103, 0.6105], ["Cl", "8f", 0.1729, 0.4374, 0.9537]], "relaxed_in": "r²SCAN+rVV10", "starting_structure": "a calculated one from the Alexandria database"}, "values": {"sites": {"Rb": {"Vzz_1e21_V_per_m2": 4.04, "asymmetry": 0.1, "isotope": "87Rb", "quadrupole_coupling_size_MHz": 13.0, "highest_NQR_line_MHz": 6.54}, "Sr": {"Vzz_1e21_V_per_m2": -6.17, "asymmetry": 0.05, "isotope": "87Sr", "quadrupole_coupling_size_MHz": 45.5, "highest_NQR_line_MHz": 7.59}, "Hg": {"Vzz_1e21_V_per_m2": -10.2, "asymmetry": 0.95, "Vzz_axis": "along c", "isotope": "201Hg", "quadrupole_coupling_size_MHz": 95.3, "highest_NQR_line_MHz": 54.3}, "Cl1": {"Vzz_1e21_V_per_m2": -1.6, "asymmetry": 0.62, "isotope": "35Cl", "quadrupole_coupling_size_MHz": 3.15, "highest_NQR_line_MHz": 1.67}, "Cl2": {"Vzz_1e21_V_per_m2": 13.3, "asymmetry": 0.11, "isotope": "35Cl", "quadrupole_coupling_size_MHz": 26.4, "highest_NQR_line_MHz": 13.2}, "Cl3": {"Vzz_1e21_V_per_m2": 12.8, "asymmetry": 0.09, "isotope": "35Cl", "quadrupole_coupling_size_MHz": 25.3, "highest_NQR_line_MHz": 12.7}}}, "ground_state": {"method": "r²SCAN+rVV10", "program": "dft", "energy_above_hull_meV_per_atom": 85, "magnetic_order": "none"}, "notes_on_the_results": {"notes": ["Where the asymmetry is near 1, Vzz's sign and axis say little."]}, "run_times": {"this_property": ["r²SCAN+rVV10 single point with electric field gradients (16 atoms, 84 k-points): 18 s on 4 vCPUs (Intel Xeon)."]}}